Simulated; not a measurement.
{"formula": "FrNiAlF6", "space_group": "Imma", "property": "band gap", "method": {"name": "HSE06, without phonons or spin–orbit coupling, but for the values that name the coupling", "program": "dft", "known_error": "In our tests on 44 magnetic insulators of 3d metals, HSE06 missed the measured gap, mostly an edge of absorption, by 0.7 eV on average, and was usually too wide."}, "notes": ["Excitations within a partly filled d shell can absorb light far below this gap.", "That is with the moments along c, and is only an estimate, since a magnet's band edges may be other states in the two methods.", "Coordinates of k are in the reciprocal axes of the conventional cell.", "The remaining notes are on the crystal's structure and ground state.", "Nearly all the compounds of Fr from which the hull is built are copies of like elements' compounds, so a missing competing phase is likelier than usual.", "r²SCAN+U can choose the wrong magnetic order, or give one to a crystal that really has none."], "structure": {"cell": {"a": 7.058, "b": 7.262, "c": 10.13}, "sites": [["Fr", "4e", 0, 0.25, 0.6216], ["Ni", "4a", 0, 0, 0], ["Al", "4c", 0.25, 0.25, 0.25], ["F", "4e", 0, 0.25, 0.299], ["F", "4e", 0, 0.25, 0.9218], ["F", "16j", 0.2054, 0.0744, 0.1292]], "relaxed_in": "r²SCAN+U (U = 2.4 eV on Ni)", "starting_structure": "a guess, made by putting other elements into another crystal's structure, with its cell estimated from like compounds, by learned potentials and a fit to DFT's volumes"}, "values": {"band_gap_eV": 6.38, "gap_type": "indirect, but nearly direct", "valence_top_at": "Γ", "conduction_bottom_at": "zone-boundary point k = (0.5, 0, 0.5)", "least_direct_gap_eV": 6.4, "least_direct_gap_at": "Γ", "band_gap_with_spin_orbit_eV": 6.33, "sizes_of_the_largest_moments_within_atomic_spheres_μB": {"Ni": 1.76}}, "ground_state": {"method": "r²SCAN+U", "program": "dft", "energy_above_hull_meV_per_atom": 0, "band_gap_eV": 5.17, "band_gap_with_spin_orbit_eV": 5.12, "magnetic_order": "antiferromagnetic"}, "notes_on_the_results": {"notes": ["The gap with spin–orbit coupling is HSE06's, less the 0.05 eV that the coupling takes from the gap in r²SCAN+U on this structure."]}, "run_times": {"this_property": ["HSE06 single point with band energies (18 atoms, 3×3×3 k-mesh, bands at 4 k-points, spin-polarised): 19 s on 32 vCPUs (AMD EPYC)."]}}